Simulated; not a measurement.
{"what": "The passage of one Li atom through monolayer 1T-HfS₂ with no defect.", "series": ["Metals through monolayer 1T-HfS₂ with no defect (the metal changes)", "Li through openings in monolayer 1T-HfS₂ (the opening changes)", "Li through sheets with no defect (the sheet changes)"], "method": "Plane-wave PAW DFT in our DFT code, with a smooth cutoff about 330 eV, Gaussian smearing of 0.01 eV, a dipole correction and a search for lower electronic states at each minimum and top. Structures, and every value that names no other method, are from r²SCAN+rVV10 on Γ alone, at its own lattice constant. The values of HSE06+rVV10, rev-vdW-DF2, RPBE are single points at those structures, and not their own minima or saddles. HSE06's rVV10 has our DFT code's own fitted damping. RPBE has no dispersion. Each value under energies includes the change that r²SCAN+rVV10 gave on a Γ-centred 3×3 k-mesh. The periodic cell is neutral, with one guest, and the sheet free-standing, with no substrate, metal film or field. Energies are static, with no zero-point or thermal terms, and with collinear spin and no spin–orbit coupling.", "search": "The learned potential PET-MAD-S 1.6 proposed the structures: it dropped the atom on up to ten spots of each face (or of one, where they're alike) and put it at 16 random places in the sheet, all within 2.4 Å of the cell's middle, and relaxed 14 ways through, of which 1 had its minima relaxed in DFT. The minima and tops given here were then relaxed in r²SCAN+rVV10, with every atom free and the cell fixed, the tops by a climbing elastic band. The atom was also dropped on any of the usual sites that those lacked in r²SCAN+rVV10 itself. The path is the lowest over all those hops, which may be joined through copies by symmetry. Hops that looked far lower than the highest weren't climbed. No path was tried on which the atom stays behind in place of one of the sheet's, so a lower route may exist. The landings and the path were chosen on the coarser k-mesh. In choosing the deepest minimum, one more within 0.15 eV of the lowest was also compared on the finer one.", "lab_check": "The barriers are unchecked, as we found no measured one for a metal's passage through a known opening. Against related measurements, mostly on supported sheets or bulk crystals, r²SCAN+rVV10 missed two of our marks. Taking a top under the free atom's energy plus 0.3 eV as passable, it gave 4 of 5 reported outcomes (3 of them inferred with DFT's help), but not the only one that was blocked, Au at bilayer silica. For K on graphene it gave a binding 46% (0.46 eV) stronger, and a height just over 7% lower, than those on graphite, against marks of 25% and 7%. It met our marks on 6 bond lengths in graphene's holes (1.2% off on average; 4 are EXAFS fits of N-doped carbon powders) and on adatoms' sites and magnetism (5 of 6 right, but not Co's site).", "known_errors": "The search can miss a lower path or minimum. A second one, with other random starts and twice the effort, moved 5 of 58 random cases' barriers by over 0.1 eV: one down by 0.4 eV (53%), and four up by 8 to 14%. Another learned potential led DFT to a barrier over 0.1 eV lower in 2 of 27 (by 4 to 5%), and to such a deeper minimum in 1 of 28 (by 7% of its binding). Cells about twice as large moved 10 barriers by 0.05 eV on average (1.5% of their mean, but 45% of the smallest), and their binding energies by up to 7%, though the cases that depend most on the k-mesh weren't among them. In 4 cases VASP, on the same structures, differed by up to 0.02 eV in the barrier (at most 8%) and up to 0.13 eV in the binding energy (29% of that one).", "definitions": "A minimum counts if the guest has pulled none of the sheet's atoms from its place, or else only where no other was found. A landing is the lowest such one that an atom dropped from that side relaxed into, which can lie within the sheet, or at which the proposed paths stopped at over 1.9 Å from the middle on that side, if the way from there has the same top. A barrier is the path's top over that landing, so it leaves out the energy to get away again afterwards. The binding energy is the free atom's and the empty sheet's, less that of the deepest minimum that counts, which needn't lie on the path. A height is over the sheet's middle plane, as that lies about the atom. The solid metal is bcc Li.", "doubts": ["Some of these results are doubtful; see the notes after them."], "empty_sheet": {"cell": "Hf16S32", "unstrained_lattice_constant_A": 3.633, "faces_are_alike": true, "widest_straight_channel_radius_to_the_nuclei_A": 1.21, "cell_moment_muB": {"r²SCAN+rVV10": 0.0, "HSE06+rVV10": 0.0, "rev-vdW-DF2": 0.0, "RPBE": 0.0}, "highest_filled_and_lowest_empty_level_from_the_upper_vacuum_eV": {"r²SCAN+rVV10": [-6.69, -5.09], "HSE06+rVV10": [-7.04, -4.94]}}, "free_atom_moment_muB": {"r²SCAN+rVV10": 1.0, "HSE06+rVV10": 1.0, "rev-vdW-DF2": 1.0, "RPBE": 1.0}, "energies": {"barrier_from_above_eV": {"r²SCAN+rVV10": 3.99, "HSE06+rVV10": 3.96, "rev-vdW-DF2": 3.65, "RPBE": 3.64}, "binding_energy_eV": {"r²SCAN+rVV10": 2.83, "HSE06+rVV10": 2.75, "rev-vdW-DF2": 2.83, "RPBE": 2.6}, "top_over_the_free_atom_eV": {"r²SCAN+rVV10": 1.16, "HSE06+rVV10": 1.22, "rev-vdW-DF2": 0.82, "RPBE": 1.04}, "deepest_minimum_over_the_solid_metal_eV": {"r²SCAN+rVV10": -1.21}, "top_over_the_solid_metal_eV": {"r²SCAN+rVV10": 2.78}}, "agreement": {"barrier_from_above": "The 4 functionals span 0.35 eV (9% of r²SCAN+rVV10's value), and agree on the sign.", "binding_energy": "The 4 functionals span 0.23 eV (8% of r²SCAN+rVV10's value), and agree on the sign.", "top_over_the_free_atom": "The 4 functionals span 0.40 eV (34% of r²SCAN+rVV10's value), and agree on the sign."}, "rates": {"about": "log₁₀ of the passages a second of an atom at the upper landing, by Arrhenius's law with an assumed, and not calculated, attempt frequency of 10¹³ per second. It leaves out getting away on the far side, and the atom's leaving by easier ways.", "at_100_C": {"r²SCAN+rVV10": -40.9, "HSE06+rVV10": -40.5, "rev-vdW-DF2": -36.3, "RPBE": -36.2, "spread_in_decades": 4.7}, "at_400_C": {"r²SCAN+rVV10": -16.9, "HSE06+rVV10": -16.6, "rev-vdW-DF2": -14.3, "RPBE": -14.3, "spread_in_decades": 2.6}}, "landing_from_above": {"height_A": 2.69, "nearest_neighbours_A": {"S": [2.39, 2.4, 2.4]}, "guest_hirshfeld_moment_muB": 0.0, "guest_bader_charge_e": 0.91, "largest_move_of_a_sheet_atom_A": 0.11, "cell_moment_muB": {"r²SCAN+rVV10": 1.0, "HSE06+rVV10": 1.0, "rev-vdW-DF2": 1.0, "RPBE": 1.0}, "about_the_moments": "On the finer k-mesh r²SCAN+rVV10 gives the cell 0.34 μB, so these moments, and the splitting of any levels, come partly from the coarser one.", "highest_filled_and_lowest_empty_level_from_the_upper_vacuum_eV": {"r²SCAN+rVV10": [-4.7, -4.63], "HSE06+rVV10": [-4.73, -4.48]}}, "top_of_the_path": {"height_A": -0.0, "nearest_neighbours_A": {"S": [2.14, 2.29, 2.29], "Hf": [2.37, 2.62, 2.62]}, "guest_hirshfeld_moment_muB": 0.0, "guest_bader_charge_e": 0.83, "sheet_bonds_opened": ["Hf–S from 2.54 to 4.27 Å"], "largest_move_of_a_sheet_atom_A": 0.99, "cell_moment_muB": {"r²SCAN+rVV10": 1.0, "HSE06+rVV10": 1.0, "rev-vdW-DF2": 1.0, "RPBE": 1.0}, "about_the_moments": "On the finer k-mesh r²SCAN+rVV10 gives the cell 0.56 μB, so these moments, and the splitting of any levels, come partly from the coarser one.", "highest_filled_and_lowest_empty_level_from_the_upper_vacuum_eV": {"r²SCAN+rVV10": [-5.15, -5.01], "HSE06+rVV10": [-5.18, -4.85]}, "energy_of_bending_the_sheet_alone_eV": 2.41}, "path": {"about": "From above to below, in r²SCAN+rVV10, without the finer mesh. Energies count from the landing from above, and the images' include the smearing's entropy.", "steps": [{"minimum_eV": 0.0, "height_A": 2.69, "nearest_neighbours_A": {"S": [2.39, 2.4, 2.4]}}, {"hop": "climbed", "top_eV": 3.7, "images_height_A": [2.69, 2.33, 1.56, 0.82, -0.0, -1.03, -1.99, -2.75, -2.92], "images_eV": [0.0, 0.28, 1.63, 2.95, 3.7, 2.84, 1.6, 0.51, 0.08], "images_cell_moment_muB": [1.0, 1.0, 1.0, 1.0, 1.0, 1.0, 1.0, 1.0, 1.0]}, {"minimum_eV": 0.08, "height_A": -2.92, "nearest_neighbours_A": {"S": [2.44, 2.44, 2.45], "Hf": [3.03]}}, {"hop": "not climbed, as it looked far lower than the highest"}, {"minimum_eV": 0.0, "height_A": -2.69, "nearest_neighbours_A": {"S": [2.39, 2.4, 2.4]}}]}, "structures": {"about": "Cartesian positions in Å, from r²SCAN+rVV10, of the guest and of 24 of the sheet's atoms about its way.", "cell": [[14.533, 0.0, 0.0], [-7.267, 12.586, 0.0], [0.0, 0.0, 17.0]], "empty": ["Hf -0.91 1.57 0.00", "S 0.91 0.52 1.44", "S -0.91 -0.52 -1.44", "Hf -2.73 4.72 0.00", "S -0.91 3.67 1.44", "S -2.72 2.62 -1.44", "Hf 0.91 -1.57 0.00", "S 2.73 -2.62 1.44", "S 0.91 -3.67 -1.44", "Hf 2.72 1.57 0.00", "S 4.54 0.53 1.44", "S 2.73 -0.52 -1.44", "Hf 0.91 4.72 0.00", "S 2.72 3.67 1.44", "S 0.91 2.62 -1.44", "Hf 4.54 -1.57 0.00", "S -4.54 -2.62 1.44", "Hf -4.54 1.57 0.00", "S -2.73 0.53 1.44", "S -4.54 -0.52 -1.44", "Hf -0.91 -4.72 0.00", "Hf -2.72 -1.57 0.00", "S -0.91 -2.62 1.44", "S -2.72 -3.67 -1.44"], "landing_from_above": ["Li -0.91 -0.52 2.64", "Hf -0.91 1.61 -0.10", "S 0.89 0.51 1.42", "S -0.90 -0.52 -1.49", "Hf -2.73 4.73 0.00", "S -0.91 3.64 1.41", "S -2.75 2.63 -1.45", "Hf 0.93 -1.59 -0.10", "S 2.70 -2.61 1.42", "S 0.90 -3.70 -1.45", "Hf 2.75 1.59 0.00", "S 4.52 0.51 1.47", "S 2.74 -0.50 -1.46", "Hf 0.91 4.73 0.00", "S 2.71 3.66 1.46", "S 0.94 2.62 -1.47", "Hf 4.55 -1.57 0.01", "S -4.52 -2.61 1.41", "Hf -4.58 1.59 0.00", "S -2.70 0.51 1.43", "S -4.56 -0.50 -1.45", "Hf -0.91 -4.76 0.00", "Hf -2.75 -1.59 -0.10", "S -0.91 -2.59 1.43", "S -2.71 -3.70 -1.47"], "top_of_the_path": ["Li -0.91 0.00 -0.14", "Hf -0.91 2.18 0.78", "S 0.81 0.38 1.32", "S -0.91 -1.05 -2.00", "Hf -2.80 4.89 0.18", "S -0.91 4.16 1.98", "S -2.51 2.70 -1.07", "Hf 0.95 -1.81 -0.50", "S 2.63 -2.60 1.27", "S 0.96 -3.95 -1.66", "Hf 2.68 1.57 0.06", "S 4.51 0.49 1.44", "S 2.76 -0.42 -1.54", "Hf 0.99 4.89 0.18", "S 2.75 3.66 1.56", "S 0.69 2.70 -1.07", "Hf 4.53 -1.56 -0.08", "S -4.45 -2.60 1.27", "Hf -4.49 1.57 0.06", "S -2.63 0.38 1.32", "S -4.58 -0.42 -1.54", "Hf -0.91 -4.84 -0.07", "Hf -2.76 -1.82 -0.50", "S -0.91 -2.57 1.08", "S -2.78 -3.95 -1.66"]}, "notes_on_the_results": {"doubts": ["The finer k-mesh moved r²SCAN+rVV10's barrier from 3.70 to 3.99 eV, so it probably depends on the cell's size too. On that mesh the guest leaves a band partly filled, which at this coverage costs an energy that a lone atom wouldn't pay."]}, "run_times": ["relaxation with r²SCAN+rVV10 in our DFT code (3 atoms): 8 s on 8 vCPUs (AMD EPYC).", "starting structures, relaxed by the learned potential PET-MAD-S 1.6 (48 atoms): 26 s on 4 vCPUs (AMD EPYC).", "r²SCAN+rVV10 relaxations in our DFT code, with searches for lower electronic states, 6 runs (48 to 49 atoms): 41 to 156 s each on 16 vCPUs (AMD EPYC, Intel Xeon).", "a search for resting places and paths, by the learned potential PET-MAD-S 1.6 (49 atoms): 534 s on 8 vCPUs (AMD EPYC).", "r²SCAN+rVV10 climbing elastic band in our DFT code, with a search for lower electronic states at its top (49 atoms): 494 s on 16 vCPUs (Intel Xeon).", "single points in our DFT code, with searches for lower electronic states, by r²SCAN+rVV10, rev-vdW-DF2, RPBE, 5 runs (1 to 49 atoms): 42 to 395 s each on 16 vCPUs (AMD EPYC, Intel Xeon, Intel Xeon 6975P-C).", "HSE06+rVV10 single point in our DFT code, started from r²SCAN+rVV10's, with searches for lower electronic states, 4 runs (1 to 49 atoms): 14 to 25 s each on one H200.", "single points in our DFT code, with searches for lower electronic states, by r²SCAN+rVV10 (48 atoms): 41 s on 16 vCPUs (AMD EPYC).", "r²SCAN+rVV10 relaxation of the solid metal in our DFT code (1 atoms): 13 s on 8 vCPUs (AMD EPYC)."]}